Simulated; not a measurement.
{"formula": "Cs4MnAs2S8", "space_group": "P-1", "property": "surface energy and band edges", "of": {"face": "(0 0 1)", "termination": "Cs, with MnS at 0.66 Å beneath it as cut"}, "method": {"name": "r²SCAN+rVV10 on a slab, with HSE06 for the band edges that are marked so", "program": "dft", "known_error": "Magnets with a gap are untested, and on ten faces of other crystals ionisation energies were on average 0.8 eV too low in r²SCAN and 0.4 eV off in HSE06, and up to 1.7 and 1.1 too low."}, "notes": ["The slab was started in the crystal's magnetic order, and no other was tried at the face.", "The band edges are the crystal's own, and leave out the face's states in the gap.", "The moments are sizes, for each element's outermost atoms, however deep those lie. Each is within a sphere whose radius is about 0.4 of its atom's shortest bond, so a change in that bond at the face changes the value by that alone.", "The cut breaks 11.4 Cs–S (3.45 to 3.78 Å) and 4.6 Mn–S (2.60 to 2.65 Å) bonds per nm², for the two new faces together.", "The slab's atoms weren't shaken in DFT, so any distortion that orders the orbitals at the face may have been missed. In our tests with a U on six faces whose ions have a choice of orbitals, shaking lowered two surface energies, by 12 and 23%.", "The slab is bare and stoichiometric. A learned potential (PET-OMat) chose its cut and starting positions, from which r²SCAN+rVV10 relaxed it, with its middle held. A reconstruction may have been missed.", "The remaining notes are on the crystal's structure and ground state.", "Without a U, the gap in r²SCAN+rVV10 of a compound with moments on an open d shell can be several times too narrow.", "r²SCAN+rVV10 can choose the wrong magnetic order, or give one to a crystal that really has none."], "structure": {"cell": {"a": 9.325, "b": 9.421, "c": 11.258, "alpha": 105.17, "beta": 103.27, "gamma": 92.14}, "sites": [["Cs", "2i", 0.0751, 0.4784, 0.2505], ["Cs", "2i", 0.2432, 0.0258, 0.0488], ["Cs", "2i", 0.3826, 0.3158, 0.8775], ["Cs", "2i", 0.401, 0.2596, 0.4886], ["Mn", "2i", 0.1493, 0.8637, 0.5718], ["As", "2i", 0.0461, 0.8886, 0.2741], ["As", "2i", 0.3607, 0.6929, 0.756], ["S", "2i", 0.0074, 0.2561, 0.9143], ["S", "2i", 0.0198, 0.1163, 0.273], ["S", "2i", 0.0961, 0.1649, 0.6098], ["S", "2i", 0.1963, 0.5947, 0.577], ["S", "2i", 0.2655, 0.8683, 0.3837], ["S", "2i", 0.2775, 0.6729, 0.9135], ["S", "2i", 0.3931, 0.9236, 0.7494], ["S", "2i", 0.4345, 0.4097, 0.2363]], "relaxed_in": "r²SCAN+rVV10", "starting_structure": "a measured one from the Crystallography Open Database", "slab": {"atoms": 120, "thickness_A": 21.1, "surface_cell": {"a": 9.32, "b": 18.84, "gamma": 92.1}}}, "values": {"surface_energy_J_per_m2": 0.3, "ionisation_energy_eV": 3.89, "electron_affinity_eV": 2.06, "ionisation_energy_hse06_eV": 4.55, "electron_affinity_hse06_eV": 1.65, "gap_at_face_eV": 1.56, "empty_surface_states_below_conduction_bottom_eV": 0.27, "tensile_surface_stress_averaged_over_directions_N_per_m": -0.2, "outer_atoms_move_out_from_slab_middle_A": {"Cs": -0.13}, "moment_within_spheres_of_topmost_atoms_μB": {"Mn": 4.18}, "their_moment_within_spheres_in_the_crystal_μB": {"Mn": 4.38}}, "ground_state": {"method": "r²SCAN+rVV10", "program": "dft", "energy_above_hull_meV_per_atom": 5, "magnetic_order": "antiferromagnetic"}, "notes_on_the_results": {"notes": ["Another cut of this face gives 0.27 J/m²."]}, "run_times": {"this_property": ["The learned potential PET-OMat, first guess at the structure, which DFT may not use (60 atoms): 11 s on 4 vCPUs (AMD EPYC).", "The learned potential PET-OMat, screening and relaxations of candidate slabs, 4 runs: from 88 s (at most 96 atoms, 1 face) to 12 min (at most 200 atoms, 11 faces) on 16 vCPUs (AMD EPYC), summing to 17 min.", "r²SCAN+rVV10 relaxation in a fixed cell, 9 runs (spin-polarised, cell with vacuum): from 64 s (60 atoms, 2 k-points, 5 steps) to 9.3 min (120 atoms, 6 k-points, 8 steps) on 16 vCPUs (AMD EPYC), summing to 28 min.", "r²SCAN+rVV10 relaxation in a fixed cell (180 atoms, 2 k-points, spin-polarised, cell with vacuum, 6 steps): 4.0 min on 32 vCPUs (AMD EPYC).", "r²SCAN+rVV10 single point, 19 runs (spin-polarised): from 42 s (60 atoms, 10 k-points) to 7.0 min (120 atoms, 12 k-points, cell with vacuum) on 16 vCPUs (AMD EPYC), summing to 37 min.", "r²SCAN+rVV10 single point with band energies, 6 runs (spin-polarised): from 35 s (60 atoms, 6 k-points, bands at 1 k-point) to 12 min (180 atoms, 2 k-points, bands at 10 k-points, cell with vacuum) on 16 vCPUs (AMD EPYC), summing to 42 min.", "HSE06 single point with band energies (60 atoms, 4 k-points, bands at 2 k-points, spin-polarised): 4.0 min on 32 vCPUs (AMD EPYC).", "HSE06 single point, 5 runs (spin-polarised, cell with vacuum): from 4.4 min (60 atoms, 2 k-points) to 9.4 min (60 atoms, 4 k-points) on 16 vCPUs (AMD EPYC), summing to 33 min.", "Together these used 46 vCPU-hours.", "These runs were for 5 cuts of its faces together."]}}